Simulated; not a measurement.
{"formula": "PaHSeBr", "space_group": "R3m", "property": "magnetic moments under pressure", "method": {"name": "r²SCAN+rVV10, from cells of slightly less and more volume with the shape and atoms relaxed, at 0 K", "program": "dft", "known_error": "In our tests of r²SCAN on three strongly magnetic metals, the net moment's fall with pressure was within 12% of the measured one in two of them, but three times too small in YFe₂, and in 29 crystals whose d ln m/d ln V was 1 or more, another meta-GGA found no magnetic order in half, and typically differed by a factor of two in the rest."}, "notes": ["Its molecules, chains or layers are only weakly bound to one another, so the modulus, and any slope per GPa, is rough.", "The values leave out spin–orbit coupling.", "The remaining notes are on the crystal's structure and ground state.", "Few compounds of Pa have been made, so a missing competing phase is likelier than usual.", "A partly filled 5f shell has several states in r²SCAN, and a calculation can end in one that is up to 0.1 eV per atom above the lowest, with another gap and another ranking of the magnetic orders.", "r²SCAN puts the filled 5f levels of protactinium too high and the empty ones too low, which can close a gap, and then makes its magnetic order unreliable.", "r²SCAN+rVV10 can give a metal moments that are too large, or that the real one lacks, and can choose the wrong order."], "caution": "The crystal's structure or ground state is in some doubt; see the notes after the results.", "values": {"log_moment_slope_with_log_volume": 0.03, "hydrostatic_bulk_modulus_GPa": 28.5}, "structure": {"cell": {"a": 3.921, "c": 20.468}, "sites": [["Pa", "3a", 0, 0, 0], ["H", "3a", 0, 0, 0.3271], ["Se", "3a", 0, 0, 0.7512], ["Br", "3a", 0, 0, 0.5689]], "relaxed_in": "r²SCAN+rVV10", "starting_structure": "a calculated one from the Alexandria database"}, "ground_state": {"method": "r²SCAN+rVV10", "program": "dft", "energy_above_hull_meV_per_atom": 4, "magnetic_order": "ferromagnetic", "kind_of_order_is_decided_in_this_method": false}, "notes_on_the_results": {"notes": ["With 2% less and more volume (steps of 0.02 in ln V), and the shape and atoms relaxed, in the same magnetic order, the pressure changes by +0.64 and −0.50 GPa, which is a bulk modulus of 28.5 GPa. Each 1% of volume changes a by 0.14% and c by 0.73%.", "The integral of the spin density's size, which is 0.29 μB per atom, changes by −0.07% when squeezed and by +0.06% when stretched, so d ln m/d ln V is 0.03. The net moment doesn't change.", "The remaining notes are on the crystal's structure and ground state.", "The ground state's moments on protactinium are the spins alone, without the orbital moments that spin–orbit coupling brings. The real moments on protactinium, and their order, may be quite different, or they may vanish.", "The magnetic order is undecided, since the lowest states are too close to rank with confidence."]}, "run_times": {"this_property": ["r²SCAN+rVV10 relaxation in a fixed cell, 5 runs (4 atoms, 2,704 k-points, spin-polarised): from 84 s (1 step) to 2.5 min (3 steps) on 16 vCPUs (Intel Xeon), summing to 10 min."]}}